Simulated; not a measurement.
{"series": "Ions by the loss of O from SbO2X, in the gas", "what_changes": "the ligand X", "about": "These values are gathered from the members' own records, and the series may have further members that aren't given here. A pair of members is compared in the methods that have both. The methods disagree on it if two put it in opposite orders, each by more than any stated margin, and it's otherwise too close to tell if one is within that margin. Signs are counted likewise. A percentage is null where the mean size is within the margin. Agreement between methods doesn't show that they're right.", "quantities": [{"quantity": "the threshold at 0 K of dissociative attachment, with the electron on what is lost, in eV", "methods_and_checks": ["A threshold is the least energy that an electron has to bring for the parts at rest, with no barrier or resonance calculated, and a negative one means that the step gives out energy. Single points in PySCF, in a triple-zeta basis with diffuse functions (quadruple zeta for CCSD(T)), on ωB97X-D3(BJ) structures, with a shared spin–orbit shift and, unless the value is vertical, zero-point energy. A member may never have been made. Each ion has the lowest form that any start reached. Other isomers weren't searched for, and may lie lower. Thresholds of attachment aren't checked against measurements."], "members": [{"member": "e⁻ + SbO2F → SbOF + O⁻ (X = F)", "ωB97M-V": 0.45, "PBE0-D3(BJ)": 0.62, "r²SCAN-D4": 0.75, "B2GP-PLYP-D3(BJ)": 0.65, "CCSD(T)": 0.79}, {"member": "e⁻ + SbO2Cl → SbOCl + O⁻ (X = Cl)", "ωB97M-V": 0.57, "PBE0-D3(BJ)": 0.73, "r²SCAN-D4": 0.85, "B2GP-PLYP-D3(BJ)": 0.77, "CCSD(T)": 0.9}, {"member": "e⁻ + SbO2Br → SbOBr + O⁻ (X = Br)", "ωB97M-V": 0.63, "PBE0-D3(BJ)": 0.77, "r²SCAN-D4": 0.9, "B2GP-PLYP-D3(BJ)": 0.82, "CCSD(T)": 0.95}, {"member": "e⁻ + SbO2(OH) → SbO(OH) + O⁻ (X = OH, hydroxo)", "ωB97M-V": 0.59, "PBE0-D3(BJ)": 0.75, "r²SCAN-D4": 0.86, "B2GP-PLYP-D3(BJ)": 0.79, "CCSD(T)": 0.93}], "agreement": {"margin": 0.05, "all methods": {"on_each_member's_sign": {"agree": 4, "disagree": 0}, "on_each_pair's_order": {"agree": 3, "disagree": 0, "too_close_to_tell": 3}}, "PBE0-D3(BJ) against ωB97M-V": {"on_each_member's_sign": {"agree": 4, "disagree": 0}, "on_each_pair's_order": {"agree": 3, "disagree": 0, "too_close_to_tell": 3}, "mean_difference": 0.158, "mean_absolute_difference_as_percent_of_the_mean_size": 28.1, "mean_absolute_difference_in_changes_between_members_as_percent_of_their_mean_size": 16.1}, "r²SCAN-D4 against ωB97M-V": {"on_each_member's_sign": {"agree": 4, "disagree": 0}, "on_each_pair's_order": {"agree": 3, "disagree": 0, "too_close_to_tell": 3}, "mean_difference": 0.28, "mean_absolute_difference_as_percent_of_the_mean_size": 50.0, "mean_absolute_difference_in_changes_between_members_as_percent_of_their_mean_size": 17.9}, "B2GP-PLYP-D3(BJ) against ωB97M-V": {"on_each_member's_sign": {"agree": 4, "disagree": 0}, "on_each_pair's_order": {"agree": 3, "disagree": 0, "too_close_to_tell": 3}, "mean_difference": 0.198, "mean_absolute_difference_as_percent_of_the_mean_size": 35.3, "mean_absolute_difference_in_changes_between_members_as_percent_of_their_mean_size": 5.4}, "CCSD(T) against ωB97M-V": {"on_each_member's_sign": {"agree": 4, "disagree": 0}, "on_each_pair's_order": {"agree": 3, "disagree": 0, "too_close_to_tell": 3}, "mean_difference": 0.333, "mean_absolute_difference_as_percent_of_the_mean_size": 59.4, "mean_absolute_difference_in_changes_between_members_as_percent_of_their_mean_size": 12.5}}}, {"quantity": "the threshold at 0 K of dissociative ionisation, in eV", "methods_and_checks": ["A threshold is the least energy that an electron has to bring for the parts at rest, with no barrier or resonance calculated, and a negative one means that the step gives out energy. Single points in PySCF, in a triple-zeta basis with diffuse functions (quadruple zeta for CCSD(T)), on ωB97X-D3(BJ) structures, with a shared spin–orbit shift and, unless the value is vertical, zero-point energy. A member may never have been made. Each ion has the lowest form that any start reached. Other isomers weren't searched for, and may lie lower. The check that follows covers only the members that are marked as within it. On 16 measured thresholds of dissociative ionisation (of halomethanes, three hydrides and three carbonyls), ωB97M-V is off by a mean of 0.25 eV (2.1%), which passes the limit of 3% that was set beforehand, as do its trends."], "members": [{"member": "e⁻ + SbO2F → SbOF⁺ + O + 2 e⁻ (X = F)", "note": "ωB97M-V is 0.48 eV from CCSD(T) for this value, so the main value is unsure.", "ωB97M-V": 12.19, "PBE0-D3(BJ)": 12.21, "r²SCAN-D4": 12.51, "B2GP-PLYP-D3(BJ)": 12.52, "CCSD(T)": 12.67}, {"member": "e⁻ + SbO2Cl → SbOCl⁺ + O + 2 e⁻ (X = Cl)", "note": "ωB97M-V is 0.47 eV from CCSD(T) for this value, so the main value is unsure.", "ωB97M-V": 11.93, "PBE0-D3(BJ)": 11.92, "r²SCAN-D4": 12.22, "B2GP-PLYP-D3(BJ)": 12.27, "CCSD(T)": 12.4}, {"member": "e⁻ + SbO2Br → SbOBr⁺ + O + 2 e⁻ (X = Br)", "note": "ωB97M-V is 0.45 eV from CCSD(T) for this value, so the main value is unsure.", "ωB97M-V": 11.81, "PBE0-D3(BJ)": 11.78, "r²SCAN-D4": 12.07, "B2GP-PLYP-D3(BJ)": 12.15, "CCSD(T)": 12.26}, {"member": "e⁻ + SbO2(OH) → SbO(OH)⁺ + O + 2 e⁻ (X = OH, hydroxo)", "note": "ωB97M-V is 0.47 eV from CCSD(T) for this value, so the main value is unsure.", "ωB97M-V": 11.76, "PBE0-D3(BJ)": 11.75, "r²SCAN-D4": 12.03, "B2GP-PLYP-D3(BJ)": 12.07, "CCSD(T)": 12.23}], "agreement": {"margin": 0.05, "all methods": {"on_each_member's_sign": {"agree": 4, "disagree": 0}, "on_each_pair's_order": {"agree": 5, "disagree": 0, "too_close_to_tell": 1}}, "PBE0-D3(BJ) against ωB97M-V": {"on_each_member's_sign": {"agree": 4, "disagree": 0}, "on_each_pair's_order": {"agree": 5, "disagree": 0, "too_close_to_tell": 1}, "mean_difference": -0.0075, "mean_absolute_difference_as_percent_of_the_mean_size": 0.1, "mean_absolute_difference_in_changes_between_members_as_percent_of_their_mean_size": 10.6}, "r²SCAN-D4 against ωB97M-V": {"on_each_member's_sign": {"agree": 4, "disagree": 0}, "on_each_pair's_order": {"agree": 5, "disagree": 0, "too_close_to_tell": 1}, "mean_difference": 0.285, "mean_absolute_difference_as_percent_of_the_mean_size": 2.4, "mean_absolute_difference_in_changes_between_members_as_percent_of_their_mean_size": 14.2}, "B2GP-PLYP-D3(BJ) against ωB97M-V": {"on_each_member's_sign": {"agree": 4, "disagree": 0}, "on_each_pair's_order": {"agree": 5, "disagree": 0, "too_close_to_tell": 1}, "mean_difference": 0.33, "mean_absolute_difference_as_percent_of_the_mean_size": 2.8, "mean_absolute_difference_in_changes_between_members_as_percent_of_their_mean_size": 7.1}, "CCSD(T) against ωB97M-V": {"on_each_member's_sign": {"agree": 4, "disagree": 0}, "on_each_pair's_order": {"agree": 5, "disagree": 0, "too_close_to_tell": 1}, "mean_difference": 0.468, "mean_absolute_difference_as_percent_of_the_mean_size": 3.9, "mean_absolute_difference_in_changes_between_members_as_percent_of_their_mean_size": 6.4}}}, {"quantity": "the threshold at 0 K of dissociative attachment, with the electron on what remains, in eV", "methods_and_checks": ["A threshold is the least energy that an electron has to bring for the parts at rest, with no barrier or resonance calculated, and a negative one means that the step gives out energy. Single points in PySCF, in a triple-zeta basis with diffuse functions (quadruple zeta for CCSD(T)), on ωB97X-D3(BJ) structures, with a shared spin–orbit shift and, unless the value is vertical, zero-point energy. A member may never have been made. Each ion has the lowest form that any start reached. Other isomers weren't searched for, and may lie lower. Thresholds of attachment aren't checked against measurements."], "members": [{"member": "e⁻ + SbO2F → SbOF⁻ + O (X = F)", "note": "ωB97M-V is 0.37 eV from CCSD(T) for this value, so the main value is unsure.", "ωB97M-V": 0.24, "PBE0-D3(BJ)": 0.27, "r²SCAN-D4": 0.53, "B2GP-PLYP-D3(BJ)": 0.46, "CCSD(T)": 0.62}, {"member": "e⁻ + SbO2Cl → SbOCl⁻ + O (X = Cl)", "note": "ωB97M-V is 0.35 eV from CCSD(T) for this value, so the main value is unsure.", "ωB97M-V": 0.07, "PBE0-D3(BJ)": 0.11, "r²SCAN-D4": 0.35, "B2GP-PLYP-D3(BJ)": 0.28, "CCSD(T)": 0.43}, {"member": "e⁻ + SbO2Br → SbOBr⁻ + O (X = Br)", "ωB97M-V": 0.05, "PBE0-D3(BJ)": 0.09, "r²SCAN-D4": 0.34, "B2GP-PLYP-D3(BJ)": 0.27, "CCSD(T)": 0.39}, {"member": "e⁻ + SbO2(OH) → SbO(OH)⁻ + O (X = OH, hydroxo)", "ωB97M-V": 0.72, "PBE0-D3(BJ)": 0.75, "r²SCAN-D4": 0.98, "B2GP-PLYP-D3(BJ)": 0.93, "CCSD(T)": 1.05}], "agreement": {"margin": 0.05, "all methods": {"on_each_member's_sign": {"agree": 3, "disagree": 0, "too_close_to_tell": 1}, "on_each_pair's_order": {"agree": 5, "disagree": 0, "too_close_to_tell": 1}}, "PBE0-D3(BJ) against ωB97M-V": {"on_each_member's_sign": {"agree": 3, "disagree": 0, "too_close_to_tell": 1}, "on_each_pair's_order": {"agree": 5, "disagree": 0, "too_close_to_tell": 1}, "mean_difference": 0.035, "mean_absolute_difference_as_percent_of_the_mean_size": 13.0, "mean_absolute_difference_in_changes_between_members_as_percent_of_their_mean_size": 1.8}, "r²SCAN-D4 against ωB97M-V": {"on_each_member's_sign": {"agree": 3, "disagree": 0, "too_close_to_tell": 1}, "on_each_pair's_order": {"agree": 5, "disagree": 0, "too_close_to_tell": 1}, "mean_difference": 0.28, "mean_absolute_difference_as_percent_of_the_mean_size": 103.7, "mean_absolute_difference_in_changes_between_members_as_percent_of_their_mean_size": 4.6}, "B2GP-PLYP-D3(BJ) against ωB97M-V": {"on_each_member's_sign": {"agree": 3, "disagree": 0, "too_close_to_tell": 1}, "on_each_pair's_order": {"agree": 5, "disagree": 0, "too_close_to_tell": 1}, "mean_difference": 0.215, "mean_absolute_difference_as_percent_of_the_mean_size": 79.6, "mean_absolute_difference_in_changes_between_members_as_percent_of_their_mean_size": 1.8}, "CCSD(T) against ωB97M-V": {"on_each_member's_sign": {"agree": 3, "disagree": 0, "too_close_to_tell": 1}, "on_each_pair's_order": {"agree": 5, "disagree": 0, "too_close_to_tell": 1}, "mean_difference": 0.353, "mean_absolute_difference_as_percent_of_the_mean_size": 130.6, "mean_absolute_difference_in_changes_between_members_as_percent_of_their_mean_size": 7.8}}}]}